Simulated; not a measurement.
{"formula": "KInS2", "space_group": "C2/c", "property": "relaxed structure and ground state", "method": {"name": "HSEsol", "program": "dft", "in_general": "The crystal is relaxed with density functional theory in a plane-wave PAW code, using HSEsol, a hybrid of PBEsol with a quarter of exact exchange at short range, with spin. DFT starts from a learned potential's guess (PET-MAD or PET-OMat) where that lies near the starting structure, and from the starting structure too where the guess goes far. A few collinear magnetic orders are tried wherever a moment survives, and the relaxation keeps the starting symmetry unless such an order lowers it. All this is at 0 K, for perfectly ordered crystals, without zero-point energy, spin–orbit coupling, a Hubbard U or long-range dispersion forces. Here r²SCAN relaxes each crystal first and searches its magnetic orders. HSEsol then relaxes it again on a coarser k-mesh, and its energy is corrected to the usual mesh by the change that r²SCAN shows between the two. In HSE06, where we tested it, that leaves an error of about 2 meV per atom in an insulator, and up to 20 in a metal. Where both functionals give a crystal no moments and a gap of over 0.15 eV, and r²SCAN shows that the coarser mesh displaces its structure, that is corrected in the same way.", "caveats": ["HSEsol keeps HSE06's screening length, which HSE06's authors chose partly by its agreement with 13 solids' measured band gaps, and this crystal may have been among them."]}, "values": {"volume_Å3_per_atom": 27.63, "density_g_per_cm3": 3.28, "formation_energy_eV_per_atom": -1.08, "band_gap_eV": 3.21, "least_direct_gap_eV": 3.21, "magnetic_order": "none"}, "structure": {"cell": {"a": 10.965, "b": 10.963, "c": 14.985, "beta": 101.03}, "sites": [["K", "8f", 0.0375, 0.1917, 0.3832], ["K", "8f", 0.2115, 0.4451, 0.1181], ["In", "8f", 0.1006, 0.1861, 0.6559], ["In", "8f", 0.1483, 0.4347, 0.8458], ["S", "4e", 0, 0.4303, 0.25], ["S", "4e", 0, 0.9492, 0.25], ["S", "8f", 0.0444, 0.3153, 0.9465], ["S", "8f", 0.2021, 0.0637, 0.5548], ["S", "8f", 0.2398, 0.1914, 0.2467]], "relaxed_in": "HSEsol", "starting_structure": "a measured one from the Crystallography Open Database", "before_relaxation": {"space_group": "C2/c", "cell": {"a": 11.003, "b": 10.995, "c": 15.021, "beta": 100.6}, "sites": [["K", "8f", 0.0342, 0.1874, 0.384], ["K", "8f", 0.2168, 0.4382, 0.1165], ["In", "8f", 0.1004, 0.1885, 0.6552], ["In", "8f", 0.1478, 0.4361, 0.8448], ["S", "4e", 0, 0.4284, 0.25], ["S", "4e", 0, 0.9487, 0.25], ["S", "8f", 0.0485, 0.3129, 0.9464], ["S", "8f", 0.2017, 0.0643, 0.5557], ["S", "8f", 0.2403, 0.1879, 0.2494]]}}, "measured": ["Measured at an unlisted temperature: a = 11.003 Å, b = 10.995 Å, c = 15.021 Å and β = 100.60° (Eisenmann and Hofmann, Zeitschrift für Kristallographie 195, 318, 1991; COD 8104474). The relaxed volume is 1.0% smaller. In the measured cell, the relaxed fractional coordinates put every atom within 0.11 Å of its measured place."], "notes_on_the_results": {"notes": ["Relaxed KInS₂: space group C2/c, 32 atoms in the primitive cell, 27.63 Å³ per atom, 3.28 g/cm³", "Neighbours: K1 has 7 S (6 at 3.17 to 3.30 and 1 at 3.90 Å) and 3 K (1 at 3.86, 1 at 3.89 and 1 at 3.92 Å) [1 more S at 4.07 Å]. K2 has 7 S (6 at 3.19 to 3.39 and 1 at 3.83 Å) and 2 In at 3.84 and 3.89 Å [1 more S at 4.15 Å]. In1 and In2 have 4 S at 2.44 to 2.45 Å [InS₄ tetrahedron, angles 104 to 114°]. S1, S2 and S5 have 2 In at 2.45 Å (105 to 106° apart) and 4 K at 3.27 to 3.39 Å. S3 and S4 have 2 In at 2.44 to 2.45 Å (104 to 106° apart) and 3 K (2 at 3.17 to 3.20 and 1 at 3.83 to 3.90 Å). The shortest In–In distance is 3.85 Å.", "Formation energy: −1.080 eV per atom, from bcc K (space group Im-3m), tetragonal In (space group I4/mmm) and orthorhombic S₈ (space group Fddd).", "Magnetism: no moments.", "r²SCAN had relaxed the crystal to 28.41 Å³ per atom.", "Band gap (HSEsol): 3.21 eV, direct, at Γ. On this structure r²SCAN's gap is 2.79 eV, and direct."]}, "run_times": {"this_calculation": ["The learned potential PET-MAD, first guess at the structure, which DFT may not use (32 atoms): 13 s on 4 vCPUs (AMD EPYC).", "r²SCAN single point, 3 runs (32 atoms): from 9 s (12 k-points, spin-polarised) to 21 s (48 k-points) on 16 vCPUs, summing to 41 s.", "r²SCAN single point (32 atoms, 9 k-points): 17 s on 4 vCPUs (Intel Xeon).", "r²SCAN relaxation (32 atoms, 12 k-points, 7 steps): 13 s on 16 vCPUs (AMD EPYC).", "HSEsol relaxation (32 atoms, 9 k-points, 4 steps): 8.3 min on 32 vCPUs (AMD EPYC).", "r²SCAN single point with band energies, 2 runs (32 atoms, 16 k-points): 9 s (bands at 5 k-points) and 17 s (bands at 51 k-points) on 16 vCPUs (AMD EPYC).", "HSEsol single point (32 atoms, 12 k-points): 2.4 min on 32 vCPUs (AMD EPYC).", "Together these used 6.1 vCPU-hours."]}}